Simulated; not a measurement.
{"formula": "Ag4V2O7", "space_group": "Pbca", "property": "relaxed structure and ground state", "method": {"name": "r²SCAN+D3", "program": "dft", "in_general": "The crystal is relaxed with density functional theory in a plane-wave PAW code, using r²SCAN+D3, with spin. That is r²SCAN, a meta-GGA functional, with the D3(BJ) correction for dispersion forces. DFT starts from a learned potential's guess (PET-MAD or PET-OMat) where that lies near the starting structure, and from the starting structure too where the guess goes far. A few collinear magnetic orders are tried wherever a moment survives, and the relaxation keeps the starting symmetry unless such an order lowers it. All this is at 0 K, for perfectly ordered crystals, without zero-point energy, spin–orbit coupling or a Hubbard U. D3 adds an attraction between pairs of atoms, whose strength goes by their elements and their numbers of neighbours. It is used with Becke–Johnson damping and without its three-body term. D4 has one, but its pair terms differ too, since they depend on charges and have other fitted numbers. In the binding between layers, chains or molecules, that difference outweighed the triples in about half of 38 crystals that we compared. For some elements the pairs' strength can change abruptly with the number of neighbours, which put steps of up to 75 meV per atom in the energies of their measured crystals as we scaled the cells. Such steps turned up with Cr, Mn, Fe, Co, Ni, Ge, Mo, Tc, Ru, Pd, In, Sn, W, Re, Tl and Pb, though seldom with some of them."}, "values": {"volume_Å3_per_atom": 13.2, "density_g_per_cm3": 6.25, "formation_energy_eV_per_atom": -1.455, "band_gap_eV": 1.58, "least_direct_gap_eV": 1.58, "magnetic_order": "none"}, "structure": {"cell": {"a": 10.857, "b": 13.623, "c": 18.556}, "sites": [["Ag", "8c", 0.0041, 0.1455, 0.0912], ["Ag", "8c", -0.0004, 0.6197, 0.9174], ["Ag", "8c", 0.0057, 0.115, 0.4176], ["Ag", "8c", 0.0116, 0.1363, 0.9134], ["Ag", "8c", 0.2196, 0.0997, 0.6754], ["Ag", "8c", 0.2477, 0.1179, 0.3285], ["Ag", "8c", 0.2455, 0.132, 0.8347], ["Ag", "8c", 0.248, 0.1596, 0.1613], ["V", "8c", 0.0145, 0.7454, 0.7446], ["V", "8c", 0.017, 0.0147, 0.2402], ["V", "8c", 0.2446, 0.0112, 0.9975], ["V", "8c", 0.2434, 0.7223, 0.501], ["O", "8c", 0.0073, 0.0907, 0.7121], ["O", "8c", 0.0322, 0.6218, 0.2127], ["O", "8c", 0.0635, 0.5075, 0.3376], ["O", "8c", 0.0884, 0.7394, 0.3254], ["O", "8c", 0.0991, 0.6956, 0.6765], ["O", "8c", 0.1291, 0.6951, -0.0023], ["O", "8c", 0.1323, 0.0964, 0.0059], ["O", "8c", 0.1424, 0.2407, 0.7596], ["O", "8c", 0.1583, 0.5091, 0.0696], ["O", "8c", 0.1662, 0.2221, 0.4258], ["O", "8c", 0.1653, 0.6046, 0.5], ["O", "8c", 0.1717, 0.0286, 0.2243], ["O", "8c", 0.1764, 0.2241, 0.58], ["O", "8c", 0.1818, 0.5145, 0.9157]], "relaxed_in": "r²SCAN+D3", "starting_structure": "a measured one from the Crystallography Open Database", "before_relaxation": {"space_group": "Pbca", "cell": {"a": 10.89, "b": 13.925, "c": 18.82}, "sites": [["Ag", "8c", 0.0009, 0.1409, 0.0898], ["Ag", "8c", 0.0018, 0.6235, 0.9165], ["Ag", "8c", 0.0091, 0.1146, 0.4176], ["Ag", "8c", 0.009, 0.1303, 0.9141], ["Ag", "8c", 0.2228, 0.1011, 0.6733], ["Ag", "8c", 0.2485, 0.1221, 0.3294], ["Ag", "8c", 0.2493, 0.1295, 0.8355], ["Ag", "8c", 0.2488, 0.1576, 0.161], ["V", "8c", 0.0142, 0.7493, 0.743], ["V", "8c", 0.0174, 0.0166, 0.2421], ["V", "8c", 0.2451, 0.0032, 0.9981], ["V", "8c", 0.2446, 0.7291, 0.5012], ["O", "8c", 0.01, 0.0818, 0.7089], ["O", "8c", 0.032, 0.622, 0.2105], ["O", "8c", 0.065, 0.5067, 0.3347], ["O", "8c", 0.085, 0.74, 0.324], ["O", "8c", 0.095, 0.6945, 0.6786], ["O", "8c", 0.127, 0.6926, 0.0009], ["O", "8c", 0.132, 0.0846, 0.0049], ["O", "8c", 0.144, 0.2381, 0.7584], ["O", "8c", 0.159, 0.5031, 0.0694], ["O", "8c", 0.168, 0.232, 0.4251], ["O", "8c", 0.168, 0.6114, 0.5003], ["O", "8c", 0.172, 0.0289, 0.2271], ["O", "8c", 0.172, 0.2333, 0.5783], ["O", "8c", 0.179, 0.5078, 0.9175]]}}, "measured": ["The calculation began from the structure of COD 1007100 (Masse et al., Acta Crystallographica C (39,1983-), 1983)."], "notes_on_the_results": {"notes": ["Relaxed Ag₄V₂O₇: space group Pbca, 208 atoms in the primitive cell, 13.20 Å³ per atom, 6.25 g/cm³", "Neighbours: Ag1 has 5 O at 2.21 to 2.59 Å and 3 Ag (1 at 2.96, 1 at 3.18 and 1 at 3.20 Å) [1 more O at 3.09 Å]. Ag2 has 6 O at 2.29 to 2.74 Å and 5 Ag at 2.95 to 3.20 Å. Ag3 has 5 O at 2.28 to 2.60 Å and 4 Ag at 3.06 to 3.22 Å. Ag4 has 5 O at 2.21 to 2.57 Å and 1 Ag at 2.93 Å [distorted AgO₅ trigonal bipyramid]. Ag5 has 6 O at 2.30 to 2.61 Å and 2 Ag at 2.95 and 3.00 Å. Ag6 has 6 O at 2.43 to 2.58 Å and 3 Ag (1 at 3.10, 1 at 3.15 and 1 at 3.18 Å) [AgO₆ trigonal prism]. Ag7 has 6 O at 2.32 to 3.02 Å and 3 Ag (1 at 2.93, 1 at 3.00 and 1 at 3.17 Å) [1 more O at 3.13 Å]. Ag8 has 6 O at 2.29 to 2.85 Å and 4 Ag at 2.96 to 3.30 Å [2 more O at 3.26 to 3.35 Å]. V1 has 5 O (4 at 1.70 to 1.91 and 1 at 2.27 Å) [distorted VO₅ trigonal bipyramid]. V2, V3 and V4 have 4 O at 1.68 to 1.81 Å [VO₄ tetrahedron, angles 104 to 114°]. O1 has 2 V at 1.71 and 2.27 Å and 2 Ag at 2.41 and 2.44 Å. O2 and O11 have 2 V at 1.78 to 1.91 Å (124 to 126° apart) and 2 Ag at 2.45 to 2.62 Å. O3, O4, O8, O9, O10, O13 and O14 have 1 V at 1.69 to 1.72 Å and 4 Ag at 2.24 to 2.85 Å. O5 and O12 have 1 V at 1.70 to 1.72 Å and 3 Ag at 2.21 to 2.59 Å. O6 and O7 have 1 V at 1.68 to 1.69 Å and 2 Ag at 2.21 to 2.41 Å. The shortest V–V distance is 3.18 Å and Ag–V 3.27 Å.", "DFT ends in this structure both from the starting structure and from a learned potential's guess.", "Formation energy: −1.455 eV per atom, from fcc Ag (space group Fm-3m), bcc V (space group Im-3m) and O₂ molecules.", "Magnetism: no moments survive from a start with parallel spins.", "Band gap (r²SCAN+D3): 1.58 eV, direct, at Γ."]}, "run_times": {"this_calculation": ["The learned potential PET-OMat, first guess at the structure, which DFT may not use (208 atoms): 1.9 min on 4 vCPUs (AMD EPYC).", "r²SCAN+D3 single point, 3 runs (208 atoms): from 2.8 min (18 k-points) to 3.7 min (4 k-points, spin-polarised) on 16 vCPUs, summing to 10 min.", "r²SCAN+D3 relaxation, 3 runs (208 atoms, 4 k-points): from 74 s (2 steps) to 7.8 min (16 steps) on 16 vCPUs (AMD EPYC), summing to 14 min.", "r²SCAN+D3 single point with band energies, 2 runs (208 atoms, 4 k-points): 2.0 min (bands at 5 k-points) and 4.7 min (bands at 20 k-points) on 16 vCPUs (AMD EPYC).", "s-dftd3, D3 dispersion energies at several volumes (208 atoms): 1 s on 4 vCPUs (Intel Xeon).", "Together these used 8.4 vCPU-hours."]}}